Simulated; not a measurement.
{"series": "Crystals of M(C13H19N2)2 (C13H19N2 is CC(C)N=c1cccccc1[N-]C(C)C)", "what_changes": "the metal M, or the crystal's form", "about": "These values are gathered from the members' own records, and the series may have further members that aren't given here. A pair of members is compared in the methods that have both. The methods disagree on it if two put it in opposite orders, each by more than any stated margin, and it's otherwise too close to tell if one is within that margin. Signs are counted likewise. A percentage is null where the mean size is within the margin. Agreement between methods doesn't show that they're right.", "quantities": [{"quantity": "the static energy of sublimation, in kJ/mol", "methods_and_checks": ["Plane-wave PAW DFT in VASP 6.6.1, at 520 eV, without spin–orbit coupling. rev-vdW-DF2 relaxed the crystal, with its cell and in its starting symmetry unless a mode at Γ proved clearly unstable, and the free molecule. r²SCAN-D4, r²SCAN+rVV10 and, in all but the dearest crystals, PBE0-D4 are single points on those structures. The compound is taken to stay this crystal and to evaporate whole: melting, other crystal forms, the loss of a ligand and decomposition weren't calculated, so a value doesn't show that it can be sublimed. In a check against measurements, rev-vdW-DF2 met our marks for enthalpies and temperatures, but missed our mark for changes between like compounds. They're mostly halides, carbonyls, cyclopentadienyls and β-diketonates, with no amide or alkoxide. Some vibrations, single points and gases' shapes were redone after its first scores. On 69 measured crystals the enthalpy's mean error was 13% in rev-vdW-DF2, 13% in r²SCAN-D4, 19% in r²SCAN+rVV10 and 11% in PBE0-D4, with biases of +8%, +3%, +17% and +3%. Part of that is the measurements', as two of one compound differ by 13% on average, in the 39 that have several. In rev-vdW-DF2 the change between 92 like pairs was off by 14 kJ/mol (81% of its mean size), with the right sign in 40 of the 53 changes of 10 kJ/mol or more. On 29, the kelvins at which a measured pressure is reached were off by 8%, 12%, 8% and 12%, in that order of methods, and the pressures by a mean 1.0, 1.6, 1.0 and 1.7 powers of ten. For the 16 metal-organics, hypothetical packings included, log10 of the calculated pressure over the measured one averaged +1.2, +1.9, +0.1 and +2.4, and 9 M(acac)3's entropies of sublimation were 12 to 20% too high, which r²SCAN+rVV10's high enthalpies offset. Hypothetical packings were off by 24% in 25 enthalpies and 15% in 6 temperatures, in rev-vdW-DF2. The worst temperature, ZrBr4's, was off by -44%."], "members": [{"member": "Mg(C13H19N2)2 in P2_1/c, COD 7009467", "rev-vdW-DF2": 166.8, "r²SCAN-D4": 153.2, "r²SCAN+rVV10": 174.0, "PBE0-D4": 142.2}, {"member": "Co(C13H19N2)2 in P-1, COD 4321332", "rev-vdW-DF2": 161.3, "r²SCAN-D4": 147.4, "r²SCAN+rVV10": 168.5, "PBE0-D4": 139.4}], "agreement": {"margin": 2.0, "all methods": {"on_each_member's_sign": {"agree": 2, "disagree": 0}, "on_each_pair's_order": {"agree": 1, "disagree": 0}}, "r²SCAN-D4 against rev-vdW-DF2": {"on_each_member's_sign": {"agree": 2, "disagree": 0}, "on_each_pair's_order": {"agree": 1, "disagree": 0}, "mean_difference": -13.8, "mean_absolute_difference_as_percent_of_the_mean_size": 8.4, "mean_absolute_difference_in_changes_between_members_as_percent_of_their_mean_size": 5.5}, "r²SCAN+rVV10 against rev-vdW-DF2": {"on_each_member's_sign": {"agree": 2, "disagree": 0}, "on_each_pair's_order": {"agree": 1, "disagree": 0}, "mean_difference": 7.2, "mean_absolute_difference_as_percent_of_the_mean_size": 4.4, "mean_absolute_difference_in_changes_between_members_as_percent_of_their_mean_size": 0.0}, "PBE0-D4 against rev-vdW-DF2": {"on_each_member's_sign": {"agree": 2, "disagree": 0}, "on_each_pair's_order": {"agree": 1, "disagree": 0}, "mean_difference": -23.3, "mean_absolute_difference_as_percent_of_the_mean_size": 14.2, "mean_absolute_difference_in_changes_between_members_as_percent_of_their_mean_size": 49.1}}}]}